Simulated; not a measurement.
{"formula": "K3Ni2PaO6", "space_group": "C2/m", "property": "magnetic ground state among collinear orders", "method": {"name": "r²SCAN+U (U = 2.4 eV on Ni)", "program": "dft", "known_error": "On oxides and halides with a U in our tests, it told rightly whether a magnet has a net moment or is an antiferromagnet in 158 of 184, missed measured ordered moments by 0.3 μB on average, and gave an order to 10 of 11 that really have none."}, "notes": ["The moments are spins alone, and a site's is that within a sphere whose radius is about 0.4 of its atom's shortest bond.", "A label such as O1 counts that element's sites, in the structure's order.", "The values with spin–orbit coupling rest on a further run, with no atom moved and the spins started along c. All the others leave it out.", "Few compounds of Pa have been made, so a missing competing phase is likelier than usual.", "In our tests on oxides of divalent Mn or Ni, the gap in r²SCAN with a U was mostly too narrow, by up to 1.8 eV.", "With spin–orbit coupling a gap in r²SCAN+U is usually too narrow, so it needn't be nearer the real one than the gap without."], "caution": "Some of these results are doubtful; see the notes after them.", "structure": {"cell": {"a": 5.573, "b": 9.68, "c": 6.408, "beta": 106.49}, "sites": [["K", "2a", 0, 0, 0], ["K", "4g", 0, 0.3237, 0], ["Ni", "4h", 0, 0.1666, 0.5], ["Pa", "2d", 0, 0.5, 0.5], ["O", "4i", 0.2257, 0, 0.6867], ["O", "8j", 0.2297, 0.3318, 0.6832]], "relaxed_in": "r²SCAN+U (U = 2.4 eV on Ni)", "starting_structure": "a calculated one from the Alexandria database"}, "values": {"magnetic_order": "ferromagnetic", "kind_of_order_is_decided_in_this_method": false, "net_moment_μB_per_formula_unit": 4.0, "magnetisation_T": 0.28, "site_moments_μB": {"Ni": 1.7, "O1": 0.09, "O2": 0.09}, "with_spin_orbit": {"sizes_of_spin_moments_μB": {"Ni": 1.7}, "net_spin_moment_μB_per_formula_unit": 3.99}, "without_it_on_the_same_k_points": {"sizes_of_spin_moments_μB": {"Ni": 1.7}, "net_spin_moment_μB_per_formula_unit": 4.0}, "list_of_orders": [{"order": "spins opposed in none of the Ni–Ni pairs at 3.22 Å, all at 6.41 Å and half at 6.43 Å", "energy_meV_per_magnetic_atom": -0.1}, {"order": "parallel spins", "energy_meV_per_magnetic_atom": 0}, {"order": "spins opposed in 1/3 of the Ni–Ni pairs at 3.22 Å, all at 6.41 Å and 3/4 at 6.43 Å", "energy_meV_per_magnetic_atom": 1.6}, {"order": "spins opposed in 1/3 of the Ni–Ni pairs at 3.22 Å, none at 6.41 Å and 3/4 at 6.43 Å", "energy_meV_per_magnetic_atom": 1.6}, {"order": "spins opposed in all of the Ni–Ni pairs at 3.22 Å, none at 6.41 Å and all at 6.43 Å", "energy_meV_per_magnetic_atom": 5.7}]}, "ground_state": {"method": "r²SCAN+U", "program": "dft", "energy_above_hull_meV_per_atom": 82}, "notes_on_the_results": {"notes": ["By their coarse meshes of k-points, the list's energies can be several meV off.", "The magnetic order is undecided, since the lowest states are too close to rank with confidence. One of them has opposed spins and no net moment, and the values are for another.", "No state is clearly lower than this one, of those found from 14 collinear starts. The list's distances and energies, per Ni, are from rougher runs with fewer k-points, on the structure relaxed from parallel spins. With the full k-points, and relaxed only where that promised a gain, the best other state lies 0.1 meV per Ni lower. That is so slight that parallel spins are shown by convention. In the rougher runs, an opposed order at +1.6 meV per Ni has a gap in r²SCAN+U that is 0.07 eV wider than parallel spins'. The list leaves out further states, from +1.7 up."]}}